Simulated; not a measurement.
{"formula": "GaSnIrS2", "space_group": "Cm", "property": "piezoelectric response", "method": {"name": "r²SCAN, from the Berry phases and stresses of strained cells, the Born charges and the vibrations at Γ, at 0 K", "program": "dft", "known_error": "In our tests of r²SCAN on three crystals like wurtzite, d₃₃ was 2 to 20% from the measured one, and a soft crystal's coefficients, or those whose electrons' and atoms' parts largely cancel, can be much further off."}, "notes": ["The coefficients are the independent ones of one domain, in Voigt's notation, with x along a and y in the plane of a and b. e is for a held strain, and d for a free crystal. Both change sign in the inverted crystal.", "The values leave out spin–orbit coupling."], "values": {"largest_longitudinal_e_C_per_m2": 0.55, "largest_longitudinal_d_pC_per_N": 2.6, "largest_shear_d_pC_per_N": 6.6, "size_of_hydrostatic_d_pC_per_N": 3.7, "largest_longitudinal_g_mV_m_per_N": 17.2, "largest_thickness_coupling_k2_percent": 1.0, "largest_shear_thickness_coupling_k2_percent": 1.5, "largest_clamped_film_e31f_C_per_m2": 0.5, "largest_harvesting_figure_GPa": 1.7, "e_C_per_m2": {"e11": -0.51, "e12": -0.47, "e13": -0.21, "e15": -0.06, "e24": -0.4, "e26": 0.15, "e31": -0.08, "e32": 0.1, "e33": -0.21, "e35": -0.14}, "d_pC_per_N": {"d11": -1.9, "d12": -2.8, "d13": 0.9, "d15": -1.5, "d24": -6.6, "d26": 1.0, "d31": -0.1, "d32": 1.2, "d33": -1.8, "d35": -0.8}, "elastic_constants_GPa": {"C11": 206, "C12": 60.1, "C13": 72.5, "C22": 171, "C23": 69.6, "C33": 153, "C44": 58.9, "C55": 84.6, "C66": 49.1, "C15": 18.5, "C25": -29.4, "C35": 21.2, "C46": -14.7}}, "structure": {"cell": {"a": 10.535, "b": 3.922, "c": 5.101, "beta": 108.94}, "sites": [["Ga", "2a", 0, 0, 0], ["Sn", "2a", 0.3421, 0, 0.4406], ["Ir", "2a", 0.7737, 0, 0.6862], ["S", "2a", 0.2074, 0, 0.926], ["S", "2a", 0.5556, 0, 0.3176]], "relaxed_in": "r²SCAN", "starting_structure": "a calculated one from the Alexandria database"}, "ground_state": {"method": "r²SCAN", "program": "dft", "energy_above_hull_meV_per_atom": 76, "magnetic_order": "none"}, "notes_on_the_results": {"notes": ["The longitudinal e is largest in size along (x, y, z) = (0.93, 0.00, 0.37), at −0.55 C/m². Of that, −0.10 comes from the electrons with the atoms held, and −0.45 from the atoms' shifts, to which the vibration at 139 cm⁻¹ (68% Sn and 23% Ir, by kinetic energy) gives −0.27.", "A plate's most nearly longitudinal thickness vibration has a coupling k² of up to 1.0%, with the plate's normal along (x, y, z) = (0.99, 0.00, 0.14). Along it, the static permittivity with the cell held is 14.7, and the stiffness against stretching is 218 GPa. A shear thickness vibration's k² is up to 1.5%, with the normal along b. Its motion is along (x, y, z) = (−0.58, 0.00, 0.82), with an e of 0.41 C/m² in size and a stiffness at zero field of 69.5 GPa. The static permittivity along that normal is 18.5.", "In a film that its substrate holds in the plane, the transverse coefficient e₃₁,f, which is the charge on its faces for a stretch in the plane, is up to 0.50 C/m² in size, with the film's normal along (x, y, z) = (−0.63, −0.63, 0.46). With that normal, e₃₁,f is +0.50 C/m² for a stretch along (x, y, z) = (−0.42, 0.77, 0.48), against 0.00 for one across that. Of the +0.50, +0.73 comes from the electrons with the atoms held, and −0.23 from the atoms' shifts, to which the vibration at 200 cm⁻¹ (73% S, 17% Sn and 10% Ga, by kinetic energy) gives −0.62. The harvesting figure e₃₁,f²/ε is up to 1.7 GPa, with the normal along (x, y, z) = (−0.67, 0.60, 0.43), where the film's relative permittivity is 16.4.", "In size, the largest longitudinal d is 2.6 pC/N, along (x, y, z) = (0.18, 0.72, 0.67). The largest voltage coefficient g of a plate with electrodes on its faces, which is d over the free crystal's permittivity, both along its normal, is 17.2 mV m/N, along (x, y, z) = (0.19, 0.67, 0.72). The largest shear coefficient of any cut is 6.6 pC/N in size, with the field along b, and the shear in a plane that contains the field. The hydrostatic coefficient, which is the polarisation that an equal pressure on all sides gives, is 3.7 pC/N in size.", "The remaining notes are on the crystal's structure and ground state.", "At its size, the gap in r²SCAN is typically 20 to 40% too narrow, by our tests, and can be under half the real one."]}, "run_times": {"this_property": ["r²SCAN DFPT Γ-point phonons, permittivity and Born charges with their ground state (5 atoms, 243 k-points, 825-point k-mesh for the density and further k-points of its own for the field's response): 68 s on 16 vCPUs (Intel Xeon).", "r²SCAN single point with Berry-phase polarisation, 9 runs (5 atoms, 1,296 k-points): 12 to 36 s each on 16 vCPUs, summing to 3.3 min.", "Together these used 71 vCPU-minutes."]}}